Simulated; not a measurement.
{"formula": "Sc5GaS4", "space_group": "I4/m", "property": "band gap", "method": {"name": "HSE06, without phonons or spin–orbit coupling", "program": "dft", "known_error": "In our tests HSE06 closed several narrow gaps, of up to 0.3 eV, and an optical one of 0.75 eV. A zero can also be false where the real crystal has a lower symmetry."}, "notes": ["The calculation keeps the crystal's symmetry, so it could miss a gap that needs orbitals or charges to order, or atoms to pair."], "structure": {"cell": {"a": 8.346, "c": 5.277}, "sites": [["Sc", "2a", 0, 0, 0], ["Sc", "8h", 0.2001, 0.4009, 0], ["Ga", "2b", 0, 0, 0.5], ["S", "8h", 0.1, 0.6981, 0]], "relaxed_in": "r²SCAN", "starting_structure": "a calculated one from the Alexandria database"}, "values": {"band_gap_eV": 0.0}, "ground_state": {"method": "r²SCAN", "program": "dft", "energy_above_hull_meV_per_atom": 17, "band_gap_eV": 0.0, "magnetic_order": "none"}, "run_times": {"this_property": ["HSE06 single point with band energies (10 atoms, 5×5×5 k-mesh, bands at 7 k-points): 1.7 min on 16 vCPUs (AMD EPYC)."]}}